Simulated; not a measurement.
{"formula": "CrB2", "space_group": "P6/mmm", "property": "the elastic constants, and the bulk, shear and Young's moduli, in a hybrid", "method": {"name": "small strains in a hybrid, starting from the crystal as relaxed in PBE0", "program": "dft", "run_in": "PBE0", "by_quantity": ["bulk modulus: PBE0, Hill's mean"], "in_general": "The crystal is strained slightly along each independent direction, in the hybrid that relaxed it and its own magnetic order. Each cell's atoms are relaxed on a coarse k-mesh, and r²SCAN's change of stress on a fine one corrects for that, except in a magnetic or correlated insulator, or where a strain nearly closes r²SCAN's gap. The moduli are Hill's means at 0 K. The DFT code relaxes the crystal and each strained cell's atoms, and gives the stresses. Our own scripts combine them and fit the constants.", "caveats": ["The DFT code strained the relaxed crystal in PBE0. Its largest moment is 2.36 μB. Its stresses are corrected for a coarse k-mesh by runs of r²SCAN."]}, "caution": "Some of these results are doubtful; see the notes after them.", "structure": {"cell": {"a": 2.982, "c": 3.086}, "sites": [["Cr", "1a", 0, 0, 0], ["B", "2d", "1/3", "2/3", 0.5]], "relaxed_in": "PBE0", "starting_structure": "a measured one from the Crystallography Open Database"}, "values": {"bulk_modulus_in_GPa": 244, "shear_modulus_in_GPa": 215, "Young's_modulus_in_GPa": 498}, "notes_on_the_results": {"notes": ["The DFT code strained the relaxed crystal in PBE0. Its largest moment is 2.36 μB. Its stresses are corrected for a coarse k-mesh by runs of r²SCAN. r²SCAN has next to no gap there, so that correction is rough. With unscreened exchange a metal's shear constants may be further off. HSE06 is poor for d metals. In a magnetic alloy or element, PBE0 has several states of the d orbitals, and one of lower symmetry may lie below this one. In our tests in HSE06 one did in four of eight such metals, by 0.04 to 0.21 eV per atom.", "Elastic constants in GPa (atoms relaxed under strains of about 2%, x along a and y in the plane of a and b): C₁₁ = 662, C₁₂ = 113, C₁₃ = 78.9, C₃₃ = 400, C₄₄ = 172.", "A polycrystal, by Hill's mean: bulk modulus 244 GPa, shear modulus 215 GPa, Young's modulus 498 GPa, Poisson's ratio 0.16.", "With 1,584 k-points on the coarse mesh in place of 1,210, the bulk and shear moduli are 245 and 214 GPa, and single strains' stiffnesses move by up to 2%.", "Held at the hybrid's lattice and not its own, and with its atoms relaxed, r²SCAN gives a bulk modulus of 236 GPa and a shear modulus of 189 GPa."], "on_the_method": {"caveats": ["With 1,584 k-points on the coarse mesh in place of 1,210, the bulk and shear moduli are 245 and 214 GPa, and single strains' stiffnesses move by up to 2%.", "r²SCAN has next to no gap there, so that correction is rough. With unscreened exchange a metal's shear constants may be further off. HSE06 is poor for d metals. In a magnetic alloy or element, PBE0 has several states of the d orbitals, and one of lower symmetry may lie below this one. In our tests in HSE06 one did in four of eight such metals, by 0.04 to 0.21 eV per atom."]}}, "run_times": {"this_calculation": ["r²SCAN relaxation in a fixed cell for the elastic constants, 5 runs (3 atoms, 15,000 k-points, spin-polarised): from 6 s (1 step) to 1.9 min (3 steps) on 16 vCPUs (AMD EPYC), summing to 3.1 min.", "PBE0 relaxation in a fixed cell for the elastic constants, 5 runs (3 atoms, 1,210 k-points, spin-polarised): from 32 s (1 step) to 4.7 min (3 steps) on 16 vCPUs, summing to 12 min.", "r²SCAN single point for the elastic constants, 12 runs (3 atoms, spin-polarised): from 2 s (1,210 k-points) to 13 s (15,000 k-points) on 4 vCPUs (AMD EPYC), summing to 83 s.", "r²SCAN single point for the elastic constants, 2 runs (3 atoms, 15,000 k-points, spin-polarised): 21 to 22 s each on 16 vCPUs (AMD EPYC).", "PBE0 single point for the elastic constants, 4 runs (3 atoms, 1,584 k-points, spin-polarised): 56 s to 3.8 min each on 16 vCPUs (AMD EPYC), summing to 9.0 min.", "Together these used 6.7 vCPU-hours."]}}